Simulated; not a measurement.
{"formula": "Fr2Pb2S3", "space_group": "I2_13", "property": "orbital make-up of the electronic states", "method": {"name": "r²SCAN+rVV10, with Löwdin's projections of the states", "program": "our DFT code", "known_error": "In our tests on 61 crystals, our DFT code and VASP agreed within 0.05 eV on a centre and 1 point on a share nine times in ten, but another choice of orbitals often changes a share by 10 to 60% of itself, and typically moves a centre by 0.1 eV, or by 0.3 for an early metal's d and 0.7 for a metal's p."}, "notes": ["Our DFT code projects the states on free atoms' orbitals, made orthogonal by Löwdin's method, and our own script averages over energy, so counts and shares are approximate.", "A shell's centre is the mean energy of the middle 80% of its filled states, over all its element's atoms, and its marks are the means around their 10% and 90% points. Its count includes its share of the bonds, so a formally empty shell has one too.", "Energies are from the valence-band top, and states are counted down to −17 eV. A shell may have gaps between its marks, so its centre is a mean and needn't be a level. Weight in a distant band can pull a mark far out, and the centre too.", "The shares of the highest filled and the lowest empty state are means over any states that are degenerate with them. Those within 0.3 eV can differ, since a flatter band nearby can outweigh that state.", "The rest of the states lies in shells that aren't named, such as most elements' outer s, or in no orbital, as between the atoms. Most metals' empty p shells aren't projected on, so their neighbours' counts and shares take in part of that weight.", "These states are calculated without spin–orbit coupling, which would split Pb 6p.", "The remaining notes are on the crystal's structure and ground state.", "Nearly all the compounds of Fr from which the hull is built are copies of like elements' compounds, so a missing competing phase is likelier than usual.", "Without spin–orbit coupling, the gap in r²SCAN+rVV10 of a compound of Pb, Bi or Po can be far wider than the real one, as it is in PbTe and Bi₂Te₃.", "With spin–orbit coupling a gap in r²SCAN+rVV10 is usually too narrow, so it needn't be nearer the real one than the gap without."], "values": {"filled_shells": {"Pb 6s": {"electrons_per_atom": 1.8, "centre_eV": -7.45, "lower_mark_eV": -11.4, "upper_mark_eV": -2.8}, "Pb 6p": {"electrons_per_atom": 1.8, "centre_eV": null, "lower_mark_eV": null, "upper_mark_eV": -1.0}, "S 3p": {"electrons_per_atom": 4.9, "centre_eV": -1.51, "lower_mark_eV": -4.4, "upper_mark_eV": -0.7}}, "shares_within_0.3_eV_of_the_valence_band_top_percent": {"S 3p": 65, "Pb 6p": 22, "Pb 6s": 11, "the rest": 3}, "shares_within_0.3_eV_of_the_conduction_band_bottom_percent": {"Pb 6p": 71, "S 3p": 7, "Pb 6s": 1, "the rest": 21}, "shares_of_the_highest_filled_state_percent": {"S 3p": 63, "Pb 6p": 22, "Pb 6s": 13, "the rest": 2}, "shares_of_the_lowest_empty_state_percent": {"Pb 6p": 77, "S 3p": 4, "Pb 6s": 1, "the rest": 18}}, "structure": {"cell": {"a": 10.618}, "sites": [["Fr", "8a", 0.0223, 0.0223, 0.0223], ["Pb", "8a", 0.2452, 0.2452, 0.2452], ["S", "12b", 0.2884, 0, 0.25]], "relaxed_in": "r²SCAN+rVV10", "starting_structure": "a guess, made by putting other elements into another crystal's structure, with its cell estimated from like compounds, by learned potentials and a fit to DFT's volumes"}, "ground_state": {"method": "r²SCAN+rVV10", "program": "our DFT code", "energy_above_hull_meV_per_atom": 50, "magnetic_order": "none"}, "notes_on_the_results": {"notes": ["Part of Pb 6p lies far down, among the s bands, which pull its lower mark down to −11.0 eV, and can pull its centre too, which comes out at −3.22 eV, so neither is given as a value."]}, "run_times": {"this_property": ["Our DFT code, r²SCAN+rVV10 single point with density of states (14 atoms, 4×4×4 k-mesh, 8×8×8 k-mesh for the density of states): 79 s on 16 vCPUs (Intel Xeon)."]}}